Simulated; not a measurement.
{"formula": "CrI2·2H2O", "space_group": "C2/m", "property": "magnetic ground state among collinear orders", "method": {"name": "r²SCAN+U+rVV10 (U = 1 eV on Cr)", "program": "dft", "known_error": "On oxides and halides with a U in our tests, it told rightly whether a magnet has a net moment or is an antiferromagnet in 158 of 184, missed measured ordered moments by 0.3 μB on average, and gave an order to 10 of 11 that really have none. Its competing phases and elements may have used any of our builds. Put on one zero, their energies agreed within 0.13 meV per atom in nine of ten, but about one magnetic run in fifty ended in another state."}, "notes": ["The moments are spins alone, and a site's is that within a sphere whose radius is about 0.4 of its atom's shortest bond.", "The values with spin–orbit coupling rest on a further run, with no atom moved and the spins started along c. All the others leave it out.", "In our tests on oxides, the gap in r²SCAN with a U missed measured ones by 0.5 eV on average, and was about as often too wide as too narrow."], "caution": "Some of these results are doubtful; see the notes after them.", "values": {"magnetic_order": "ferromagnetic", "kind_of_order_is_decided_in_this_method": true, "net_moment_μB_per_formula_unit": 4.0, "magnetisation_T": 0.31, "site_moments_μB": {"Cr": 3.12}, "with_spin_orbit": {"sizes_of_spin_moments_μB": {"Cr": 3.12}, "net_spin_moment_μB_per_formula_unit": 4.0}, "without_it_on_the_same_k_points": {"sizes_of_spin_moments_μB": {"Cr": 3.12}, "net_spin_moment_μB_per_formula_unit": 4.0}, "list_of_orders": [{"order": "parallel spins", "energy_meV_per_magnetic_atom": 0}, {"order": "spins opposed in none of the Cr–Cr pairs at 4.20 Å and half at 6.05 Å", "energy_meV_per_magnetic_atom": 1.5}, {"order": "spins opposed in none of the Cr–Cr pairs at 4.20 Å and 3/4 at 6.05 Å", "energy_meV_per_magnetic_atom": 2.0}, {"order": "spins opposed in none of the Cr–Cr pairs at 4.20 Å and all at 6.05 Å", "energy_meV_per_magnetic_atom": 2.4}, {"order": "spins opposed in all of the Cr–Cr pairs at 4.20 Å and all at 6.05 Å", "energy_meV_per_magnetic_atom": 7.1}]}, "structure": {"cell": {"a": 8.204, "b": 8.887, "c": 4.204, "beta": 96.64}, "sites": [["Cr", "2a", 0, 0, 0], ["O", "4g", 0, 0.2274, 0], ["H", "8j", 0.0752, 0.292, 0.1357], ["I", "4i", 0.2531, 0, 0.5841]], "relaxed_in": "r²SCAN+U+rVV10 (U = 1 eV on Cr)", "starting_structure": "a calculated one from the Alexandria database"}, "ground_state": {"method": "r²SCAN+U+rVV10", "program": "dft", "energy_above_hull_meV_per_atom": 12}, "notes_on_the_results": {"notes": ["By their coarse meshes of k-points, the list's energies can be several meV off.", "The crystal's relaxation moved far from the starting structure.", "This is the lowest state found from 11 collinear starts. The list's distances and energies, per Cr, are from rougher runs with fewer k-points, on the structure relaxed from parallel spins. With the full k-points, and relaxed only where that promised a gain, the best other state lies 1.6 meV per Cr higher. The list leaves out further states, from +7.6 up.", "The electrons with a U may settle in several states, and this is the lowest that a search found in this cell."]}}